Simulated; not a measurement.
{"formula": "Bi7Ta3O18", "space_group": "C2/m", "property": "band gap under pressure", "method": {"name": "r²SCAN, from cells of slightly less and more volume with the shape and atoms relaxed, at 0 K", "program": "dft", "known_error": "In our tests of r²SCAN on nine mostly stiff crystals without moments, the gap's dE/d ln V was on average 1.0 eV from the measured one and its dE/dP 7 meV per GPa, though a soft crystal's error per GPa can be many times that."}, "notes": ["The slopes leave out spin–orbit coupling, which can change them.", "The remaining notes are on the crystal's structure and ground state.", "With spin–orbit coupling a gap in r²SCAN is usually too narrow, so it needn't be nearer the real one than the gap without."], "caution": "Some of these results are doubtful; see the notes after them.", "values": {"gap_slope_with_pressure_meV_per_GPa": null, "gap_slope_with_log_volume_eV": null, "least_direct_gap_slope_with_log_volume_eV": null, "hydrostatic_bulk_modulus_GPa": 70.9}, "structure": {"cell": {"a": 32.29, "b": 7.612, "c": 6.66, "beta": 93.68}, "sites": [["Bi", "4i", 0.0514, 0, 0.1481], ["Bi", "4i", 0.1467, 0, 0.8189], ["Bi", "4i", 0.2482, 0, 0.5236], ["Bi", "4i", 0.3387, 0, 0.1873], ["Bi", "4i", 0.4441, 0, 0.9041], ["Bi", "8j", 0.1454, 0.2476, 0.3386], ["Ta", "4e", 0.25, 0.25, 0], ["Ta", "8j", 0.0563, 0.2498, 0.6154], ["O", "4h", 0, 0.2228, 0.5], ["O", "4i", 0.0686, 0, 0.5549], ["O", "4i", 0.1159, 0, 0.1639], ["O", "4i", 0.1689, 0, 0.5078], ["O", "4i", 0.2652, 0, 0.9594], ["O", "4i", 0.3169, 0, 0.5115], ["O", "4i", 0.3811, 0, 0.9289], ["O", "4i", 0.4516, 0, 0.3316], ["O", "8j", 0.0515, 0.1981, 0.8923], ["O", "8j", 0.0719, 0.2887, 0.3142], ["O", "8j", 0.1191, 0.2904, 0.642], ["O", "8j", 0.1902, 0.2038, 0.921], ["O", "8j", 0.2396, 0.2012, 0.2851]], "relaxed_in": "r²SCAN", "starting_structure": "a calculated one from the Materials Project"}, "ground_state": {"method": "r²SCAN", "program": "dft", "energy_above_hull_meV_per_atom": 4, "band_gap_eV": 2.86, "band_gap_with_spin_orbit_eV": 2.55, "magnetic_order": "none"}, "notes_on_the_results": {"notes": ["With 2% less and more volume (steps of 0.02 in ln V), and the shape and atoms relaxed, the pressure changes by +1.52 and −1.32 GPa, which is a bulk modulus of 70.9 GPa. Each 1% of volume changes a by 0.61%, b by 0.15% and c by 0.29%, and the angles too.", "The r²SCAN gap changes by −16 meV when squeezed and by +26 meV when stretched. Those make no single slope. The squeezed side alone gives a dE/d ln V of 0.81 eV and the stretched side 1.29, and neither counts as a result.", "The least direct gap changes by −22 meV when squeezed and by +31 meV when stretched. Those make no single slope. The squeezed side alone gives a dE/d ln V of 1.10 eV and the stretched side 1.55, and neither counts as a result.", "The remaining notes are on the crystal's structure and ground state.", "The ground state's band edges weren't searched for again with spin–orbit coupling, so its gap with that may be too wide.", "Without spin–orbit coupling, a wide gap in r²SCAN of an oxide of Bi is typically within about 10% of the measured edge of absorption."]}, "run_times": {"this_property": ["r²SCAN relaxation in a fixed cell, 7 runs (56 atoms, 48 k-points): from 83 s (7 steps) to 2.6 min (9 steps) on 16 vCPUs (AMD EPYC), summing to 15 min.", "r²SCAN single point with band energies, 3 runs (56 atoms, 12 k-points, bands at 38 k-points): 30 to 40 s each on 16 vCPUs (AMD EPYC), summing to 1.8 min.", "Together these used 4.5 vCPU-hours."]}}